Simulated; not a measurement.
{"formula": "Y3NiZn", "space_group": "Fmmm", "property": "magnetic ground state among collinear orders", "method": {"name": "r²SCAN", "program": "dft", "known_error": "On metals of V to Ni other than oxides and halides in our tests, it told rightly whether a magnet has a net moment or is an antiferromagnet in 82 of 96, made strong magnets' net moments 14% too large on average, and gave moments to 13 of 22 that have no magnetic order. Its competing phases and elements may have used any of our builds. Put on one zero, their energies agreed within 0.13 meV per atom in nine of ten, but about one magnetic run in fifty ended in another state."}, "caution": "Some of these results are doubtful; see the notes after them.", "structure": {"cell": {"a": 6.356, "b": 9.136, "c": 15.987}, "sites": [["Y", "8i", 0, 0, 0.2006], ["Y", "16m", 0, 0.1878, 0.3971], ["Ni", "8f", 0.25, 0.25, 0.25], ["Zn", "8g", 0.19, 0, 0]], "relaxed_in": "r²SCAN", "starting_structure": "a calculated one from the Alexandria database"}, "values": {"magnetic_order": "none", "kind_of_order_is_decided_in_this_method": true, "net_moment_μB_per_formula_unit": 0.0}, "ground_state": {"method": "r²SCAN", "program": "dft", "energy_above_hull_meV_per_atom": 67}, "notes_on_the_results": {"notes": ["The crystal's relaxation moved far from the starting structure.", "The crystal's relaxation began in space group C2/m with 10 atoms in the primitive cell, and ended within 0.03 Å of the higher symmetry of space group Fmmm.", "No lower state came from starting with parallel or opposed spins. The relaxation ended with a net 0.29 μB in its cell of 10 atoms, which counts as only a trace, so the final run had no spin."]}}